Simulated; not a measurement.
{"formula": "K2C3O3N3H", "space_group": "Cmcm", "property": "spin–orbit splittings at the band edges", "method": {"name": "r²SCAN with spin–orbit coupling", "program": "dft", "known_error": "In our tests on 11 semiconductors with no atom heavier than tellurium, r²SCAN's split-off energies were typically 5% under the measured ones (in Carrier and Wei, arXiv:cond-mat/0403409), while its gaps are usually too narrow, and its spin splittings have had only one test against measurement (Sakano et al., arXiv:1205.3005)."}, "notes": ["The bands, and so the gap, were made self-consistent with spin–orbit coupling, with no atom moved.", "The crystal has an inversion, which with time reversal keeps every level twofold, so no band's spins are split.", "Coordinates of k are in the reciprocal axes of the conventional cell.", "The remaining notes are on the crystal's structure and ground state.", "The gap in r²SCAN is typically 20 to 30% too narrow, by our tests."], "values": {"r²SCAN_gap_without_the_coupling_eV": 4.94, "r²SCAN_gap_with_the_coupling_eV": 4.94, "valence_top_at": "near k = (0.98, 0.26, 0.01)", "conduction_bottom_at": "zone-boundary point k = (0.5, 0.5, 0)", "valence_spin_splitting_meV": 0, "valence_spin_splitting_coefficient_α_eV_Å": 0, "conduction_spin_splitting_meV": 0, "conduction_spin_splitting_coefficient_α_eV_Å": 0}, "measured": ["Measured: optical gap 4.94 eV (UV absorption cut-off edge)."], "structure": {"cell": {"a": 13.087, "b": 6.631, "c": 6.84}, "sites": [["K", "8e", 0.177, 0, 0], ["C", "4c", 0, 0.2455, 0.25], ["C", "8g", 0.0926, 0.5415, 0.25], ["O", "4c", 0, 0.0535, 0.25], ["O", "8g", 0.1726, 0.6467, 0.25], ["N", "4c", 0, 0.6402, 0.25], ["N", "8g", 0.0926, 0.3396, 0.25], ["H", "4c", 0, 0.794, 0.25]], "relaxed_in": "r²SCAN", "starting_structure": "a measured one from the Crystallography Open Database"}, "ground_state": {"method": "r²SCAN", "program": "dft", "energy_above_hull_meV_per_atom": 0, "magnetic_order": "none"}, "notes_on_the_results": {"notes": ["Without the coupling, neither edge is a threefold level that lies clear of the other bands, so no split-off energy is given."]}, "run_times": {"this_property": ["r²SCAN+SOC single point with band energies (24 atoms, 36 k-points, with a search for the band edges over many further k-points): 16 s on 16 vCPUs (AMD EPYC)."]}}